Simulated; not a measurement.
{"material": "PtCoO₂ on ZnSe(001)", "family": "metallic compounds on III–V and II–VI semiconductors", "design": {"semiconductor": "ZnSe", "face": "(001)", "contact": "PtCoO2"}, "name": "PtCoO₂ on ZnSe(001)", "semiconductor": "ZnSe", "semiconductor_face": "(001)", "contact": "PtCoO2", "contact_structure": "delafossite", "contact_space_group": "R-3m", "spin": "none, so any magnetic order is left out", "terminating_element": null, "segregated_element": null, "method": "Periodic cells of alternating semiconductor and contact, each with two interfaces and its own orientation of the contact, which takes the strain. The learned potential PET-MAD chose each cell's endings and arrangement. Our DFT code then relaxed all but the semiconductor's middle in r²SCAN (PAW, 480 eV). A barrier joins r²SCAN's Fermi level to the bulk's HSE06 band edges through the electrostatic potential in that middle, with spin–orbit coupling in the valence edge. It and the interface energy are means of the cell's two interfaces. The interface energy is against the bulk semiconductor and the strained contact, whose strain energy is the learned potential's, at the chemical potentials given, which are in the middle of any range that is left free, and against the pure element for any added atoms. That with no reservoir has each cell at the potentials that favour it least, of those that the two crystals allow. A relaxation has settled once its forces are under 0.12 eV/Å and the next step promises under 0.03 eV, or once they are under 0.35 eV/Å and two steps have gained under 0.03 eV.", "check_against_measurements": {"summary": "This method failed its comparison with measurements on such contacts. Against 47 published barriers of cleanly laid contacts on III–V crystals, nearly all pure metals and two on an antimony-covered face, it was 0.30 eV off (root mean square), and 0.19 eV too low on average. The difference between two contacts on one crystal was 0.22 eV off, which is worse than the 0.17 eV of predicting none, though the difference between two semiconductors under one metal did beat that. These compounds, the ordered alloys and interface energies are unchecked. So these values are this method's, and aren't known to be a real contact's.", "properties": {}}, "notes": ["every interface is clean and at 0 K; the search lets the outer 3 to 4 Å of each crystal mix, which for a reactive metal can take up most or all of the contact, as that may be only 11 Å thick", "the search is short and can miss the lowest arrangement, and the barriers have no image lowering or band bending", "the k-mesh is shifted to leave out the zone's centre, so states at a band's very edge aren't sampled; a negative barrier means that the Fermi level lies in the band, and its size is rough", "VASP supplied the band edges' small steps from the k-mesh to the true extrema, and the spin–orbit shift", "the comparison with measurements above has no II–VI crystal; in a separate one, electron barriers on ZnS, ZnTe and CdTe were nearly 0.4 eV too low"], "caution": "Some of these results are doubtful; see the notes after them.", "electron_barrier_eV": 1.75, "hole_barrier_eV": 0.54, "hse06_band_gap_eV": 2.29, "interface_energy_J_per_m2": -1.45, "interface_energy_with_no_reservoir_J_per_m2": 0.93, "values_are": "means over the cells", "cells_without_a_result": 0, "barrier_standard_error_eV": 0.39, "barrier_standard_error_is": "from the difference between a cell's two interfaces", "chemical_potentials_against_the_elements_eV": {"Zn": -0.85, "Se": -0.85, "Pt": -1.44, "Co": -1.44, "O": -0.72}, "cells": [{"contact_face": "(0001)", "contact_strains_percent": [0.4, -3.4], "area_angstrom2": 80.3, "formula": "Co36O73Pt24Se40Zn46", "electron_barrier_eV": 1.75, "hole_barrier_eV": 0.54, "interface_energy_J_per_m2": -1.45, "rough_electron_barriers_at_the_semiconductors_upper_and_lower_faces_from_the_field_in_its_middle_eV": [2.14, 1.36], "k_mesh": [6, 2, 1], "largest_force_eV_per_angstrom": 0.038, "relaxation_settled": true, "thickest_mixed_layer_angstrom": 0.9, "contact_atoms": 133, "contact_atoms_over_3.6_angstrom_from_the_semiconductors": 80, "structure_from_the_learned_potential": {"lattice_angstrom": [[4.007, 4.007, 0.0], [-12.022, 8.015, 0.0], [-3.874, 5.676, 39.983]], "species": ["O", "O", "O", "O", "O", "O", "O", "O", "O", "O", "O", "O", "Co", "Co", "Co", "Co", "Co", "Co", "Co", "Co", "Co", "Co", "Co", "Co", "O", "O", "O", "O", "O", "O", "O", "O", "O", "O", "O", "O", "Zn", "Zn", "Zn", "Zn", "Zn", "Se", "Se", "Se", "Se", "Se", "Zn", "Zn", "Zn", "Zn", "Zn", "Se", "Se", "Se", "Se", "Se", "Zn", "Zn", "Zn", "Zn", "Zn", "Se", "Se", "Se", "Se", "Se", "Zn", "Zn", "Zn", "Zn", "Zn", "Se", "Se", "Se", "Se", "Se", "Zn", "Zn", "Zn", "Zn", "Zn", "Se", "Se", "Se", "Se", "Se", "Zn", "Zn", "Zn", "Zn", "Zn", "Se", "Se", "Se", "Se", "Se", "Zn", "Zn", "Zn", "Zn", "Zn", "Se", "Se", "Se", "Se", "Se", "Zn", "Zn", "Zn", "Zn", "Zn", "Se", "Se", "Se", "Se", "Se", "O", "Zn", "Zn", "Zn", "Zn", "Zn", "Zn", "O", "O", "O", "O", "O", "O", "O", "O", "O", "O", "O", "O", "Co", "Co", "Co", "Co", "Co", "Co", "Co", "Co", "Co", "Co", "Co", "Co", "O", "O", "O", "O", "O", "O", "O", "O", "O", "O", "O", "O", "Pt", "Pt", "Pt", "Pt", "Pt", "Pt", "Pt", "Pt", "Pt", "Pt", "Pt", "Pt", "O", "O", "O", "O", "O", "O", "O", "O", "O", "O", "O", "O", "Co", "Co", "Co", "Co", "Co", "Co", "Co", "Co", "Co", "Co", "Co", "Co", "O", "O", "O", "O", "O", "O", "O", "O", "O", "O", "O", "O", "Pt", "Pt", "Pt", "Pt", "Pt", "Pt", "Pt", "Pt", "Pt", "Pt", "Pt", "Pt"], "cartesian_positions_angstrom": [[-8.358, 10.38, -13.517], [0.96, 3.029, -13.523], [-2.369, 6.368, -13.525], [-10.381, 8.336, -13.508], [-7.723, 7.698, -13.502], [-5.059, 7.031, -13.505], [0.329, 5.701, -13.501], [-4.369, 4.348, -13.502], [-1.71, 3.667, -13.5], [-7.044, 5.027, -13.493], [-1.006, 0.997, -13.48], [-5.684, 9.688, -13.488], [-9.915, 9.903, -12.599], [-1.224, 5.219, -12.554], [-6.597, 6.583, -12.525], [-3.908, 5.908, -12.544], [-7.251, 9.236, -12.527], [-5.92, 3.889, -12.525], [1.429, 4.543, -12.514], [-0.554, 2.568, -12.511], [-9.251, 7.238, -12.51], [-3.245, 3.231, -12.496], [-11.915, 7.892, -12.485], [-4.576, 8.554, -12.49], [-0.116, 4.11, -11.571], [2.547, 3.383, -11.554], [-5.459, 5.465, -11.538], [-8.816, 8.822, -11.549], [-2.769, 4.838, -11.543], [-2.106, 2.085, -11.528], [-6.128, 8.131, -11.541], [-6.768, 10.738, -11.517], [0.598, 1.464, -11.516], [-3.423, 7.395, -11.516], [-0.817, 6.743, -11.522], [-8.163, 6.083, -11.424], [-2.162, 6.174, -10.099], [-10.003, 9.932, -10.066], [-5.733, 9.97, -10.012], [-6.061, 6.03, -9.818], [-2.03, 2.015, -9.646], [-9.976, 7.991, -8.542], [-1.994, 4.114, -8.517], [1.988, 3.929, -8.503], [-5.989, 8.034, -8.5], [-6.057, 3.998, -8.47], [-11.994, 7.994, -7.125], [-3.991, 4.007, -7.101], [-0.009, 4.003, -7.066], [-8.027, 8.044, -7.089], [-4.02, 8.006, -7.032], [-0.001, 1.982, -5.686], [-8.014, 6.029, -5.674], [-8.008, 10.027, -5.67], [0.002, 6.018, -5.675], [-4.013, 5.995, -5.662], [-6.011, 10.018, -4.25], [-2.004, 6.011, -4.25], [-6.011, 6.011, -4.25], [2.004, 2.004, -4.25], [-2.004, 2.004, -4.25], [-10.018, 8.014, -2.834], [-2.004, 8.014, -2.834], [-6.011, 8.014, -2.834], [2.004, 4.007, -2.834], [-2.004, 4.007, -2.834], [-4.007, 8.014, -1.417], [0.0, 4.007, -1.417], [-4.007, 4.007, -1.417], [-8.014, 8.014, -1.417], [0.0, 0.0, -1.417], [-8.014, 6.011, 0.0], [0.0, 6.011, 0.0], [-4.007, 6.011, 0.0], [-8.014, 10.018, 0.0], [0.0, 2.004, 0.0], [-2.004, 6.011, 1.417], [2.004, 2.004, 1.417], [-2.004, 2.004, 1.417], [-6.011, 6.011, 1.417], [-6.011, 10.018, 1.417], [-2.004, 8.014, 2.834], [2.004, 4.007, 2.834], [-2.004, 4.007, 2.834], [-6.011, 8.014, 2.834], [-10.018, 8.014, 2.834], [0.0, 4.007, 4.25], [-8.014, 8.014, 4.25], [0.0, 0.0, 4.25], [-4.007, 4.007, 4.25], [-4.007, 8.014, 4.25], [-0.024, 6.019, 5.678], [-8.009, 10.012, 5.629], [-0.014, 2.01, 5.665], [-4.019, 6.006, 5.683], [-8.004, 6.009, 5.662], [-10.003, 9.986, 7.034], [-6.013, 10.004, 7.044], [-2.035, 2.029, 7.094], [-2.031, 6.116, 7.147], [-6.024, 5.92, 7.142], [2.129, 3.972, 8.412], [-6.046, 8.027, 8.463], [-1.906, 4.042, 8.505], [-10.029, 7.996, 8.467], [-5.944, 4.012, 8.629], [0.161, 3.828, 9.811], [-4.004, 8.112, 9.856], [-8.034, 8.026, 9.866], [-11.994, 8.012, 9.942], [-3.28, 4.263, 10.499], [0.363, 5.899, 11.057], [-4.636, 6.192, 11.249], [-8.208, 6.089, 11.381], [-8.116, 9.979, 11.332], [0.215, 1.946, 11.403], [-2.16, 4.33, 12.182], [-1.85, 2.418, 12.613], [-6.175, 10.109, 12.702], [-0.607, 5.154, 13.024], [-9.913, 9.854, 13.022], [-6.465, 6.271, 13.063], [-3.37, 5.629, 13.112], [-6.082, 7.794, 14.454], [-5.407, 5.207, 14.51], [-8.767, 8.561, 14.478], [2.606, 3.157, 14.48], [-8.024, 5.848, 14.513], [-2.049, 1.903, 14.513], [0.698, 1.216, 14.5], [-0.075, 3.912, 14.533], [-6.688, 10.53, 14.492], [-3.387, 7.111, 14.57], [-0.754, 6.477, 14.585], [-2.759, 4.557, 14.666], [-0.902, 0.736, 15.461], [-7.624, 7.402, 15.49], [-8.268, 10.076, 15.487], [-4.951, 6.724, 15.544], [-6.948, 4.711, 15.532], [1.088, 2.75, 15.516], [-10.261, 8.081, 15.501], [-5.589, 9.388, 15.496], [-4.292, 4.056, 15.575], [-1.592, 3.41, 15.562], [0.422, 5.413, 15.57], [-2.272, 6.062, 15.639], [-6.514, 6.274, 16.5], [-7.808, 11.626, 16.466], [-0.456, 2.261, 16.485], [-7.141, 8.949, 16.471], [1.581, 4.29, 16.493], [-4.484, 8.269, 16.503], [-9.156, 6.924, 16.48], [-9.805, 9.627, 16.481], [-3.141, 2.949, 16.543], [-1.82, 7.619, 16.555], [-3.85, 5.601, 16.564], [-1.105, 4.932, 16.569], [-3.143, 2.94, 18.534], [-0.464, 2.263, 18.496], [-1.127, 4.932, 18.547], [1.552, 4.276, 18.499], [-7.814, 11.619, 18.475], [-9.158, 6.934, 18.485], [-6.5, 6.274, 18.505], [-9.814, 9.616, 18.486], [-7.15, 8.946, 18.48], [-4.485, 8.272, 18.507], [-1.816, 7.612, 18.541], [-3.828, 5.602, 18.547], [-3.144, 2.935, 20.535], [-0.472, 2.268, 20.508], [-1.141, 4.938, 20.542], [1.53, 4.272, 20.511], [-7.819, 11.617, 20.493], [-9.156, 6.943, 20.497], [-6.485, 6.274, 20.514], [-9.822, 9.613, 20.495], [-7.152, 8.944, 20.496], [-4.482, 8.275, 20.516], [-1.811, 7.609, 20.54], [-3.811, 5.606, 20.542], [-2.684, 4.477, 21.515], [-0.009, 3.807, 21.501], [-0.681, 6.482, 21.513], [-2.013, 1.804, 21.499], [0.657, 1.137, 21.481], [-8.696, 8.486, 21.48], [-6.029, 7.82, 21.492], [2.661, 3.14, 21.482], [-6.694, 10.489, 21.478], [-8.033, 5.817, 21.49], [-5.361, 5.15, 21.508], [-3.358, 7.153, 21.511], [-2.227, 6.026, 22.488], [0.452, 5.352, 22.482], [-4.232, 4.022, 22.485], [-1.551, 3.346, 22.485], [1.123, 2.676, 22.471], [-8.235, 10.029, 22.463], [-5.57, 9.368, 22.469], [-0.882, 0.673, 22.468], [-10.239, 8.024, 22.458], [-7.574, 7.362, 22.47], [-4.905, 6.698, 22.486], [-6.908, 4.696, 22.477], [0.437, 5.353, 24.486], [-0.901, 0.677, 24.478], [-1.551, 3.341, 24.493], [1.112, 2.679, 24.486], [-8.241, 10.025, 24.478], [-5.579, 9.355, 24.481], [-6.917, 4.694, 24.475], [-10.248, 8.028, 24.466], [-7.568, 7.364, 24.481], [-4.895, 6.684, 24.499], [-2.232, 6.011, 24.486], [-4.227, 4.024, 24.482]]}, "structure_relaxed_in_r2scan": {"lattice_angstrom": [[4.007, 4.007, 0.0], [-12.022, 8.015, 0.0], [-3.873, 5.683, 40.026]], "species": ["O", "O", "O", "O", "O", "O", "O", "O", "O", "O", "O", "O", "Co", "Co", "Co", "Co", "Co", "Co", "Co", "Co", "Co", "Co", "Co", "Co", "O", "O", "O", "O", "O", "O", "O", "O", "O", "O", "O", "O", "Zn", "Zn", "Zn", "Zn", "Zn", "Se", "Se", "Se", "Se", "Se", "Zn", "Zn", "Zn", "Zn", "Zn", "Se", "Se", "Se", "Se", "Se", "Zn", "Zn", "Zn", "Zn", "Zn", "Se", "Se", "Se", "Se", "Se", "Zn", "Zn", "Zn", "Zn", "Zn", "Se", "Se", "Se", "Se", "Se", "Zn", "Zn", "Zn", "Zn", "Zn", "Se", "Se", "Se", "Se", "Se", "Zn", "Zn", "Zn", "Zn", "Zn", "Se", "Se", "Se", "Se", "Se", "Zn", "Zn", "Zn", "Zn", "Zn", "Se", "Se", "Se", "Se", "Se", "Zn", "Zn", "Zn", "Zn", "Zn", "Se", "Se", "Se", "Se", "Se", "O", "Zn", "Zn", "Zn", "Zn", "Zn", "Zn", "O", "O", "O", "O", "O", "O", "O", "O", "O", "O", "O", "O", "Co", "Co", "Co", "Co", "Co", "Co", "Co", "Co", "Co", "Co", "Co", "Co", "O", "O", "O", "O", "O", "O", "O", "O", "O", "O", "O", "O", "Pt", "Pt", "Pt", "Pt", "Pt", "Pt", "Pt", "Pt", "Pt", "Pt", "Pt", "Pt", "O", "O", "O", "O", "O", "O", "O", "O", "O", "O", "O", "O", "Co", "Co", "Co", "Co", "Co", "Co", "Co", "Co", "Co", "Co", "Co", "Co", "O", "O", "O", "O", "O", "O", "O", "O", "O", "O", "O", "O", "Pt", "Pt", "Pt", "Pt", "Pt", "Pt", "Pt", "Pt", "Pt", "Pt", "Pt", "Pt"], "cartesian_positions_angstrom": [[-8.365, 10.383, -13.536], [0.955, 3.03, -13.541], [-2.373, 6.368, -13.541], [-10.389, 8.338, -13.527], [-7.728, 7.695, -13.523], [-5.062, 7.031, -13.53], [0.324, 5.703, -13.518], [-4.373, 4.346, -13.517], [-1.716, 3.668, -13.519], [-7.047, 5.026, -13.512], [-1.011, 0.999, -13.499], [-5.692, 9.691, -13.516], [-9.92, 9.906, -12.612], [-1.228, 5.219, -12.565], [-6.6, 6.585, -12.543], [-3.912, 5.912, -12.557], [-7.257, 9.235, -12.549], [-5.929, 3.888, -12.531], [1.422, 4.544, -12.526], [-0.557, 2.572, -12.522], [-9.258, 7.239, -12.529], [-3.252, 3.234, -12.506], [-11.922, 7.894, -12.499], [-4.584, 8.555, -12.514], [-0.121, 4.116, -11.569], [2.541, 3.382, -11.557], [-5.468, 5.469, -11.546], [-8.82, 8.822, -11.562], [-2.776, 4.842, -11.549], [-2.116, 2.088, -11.531], [-6.133, 8.132, -11.561], [-6.773, 10.734, -11.53], [0.594, 1.465, -11.518], [-3.439, 7.402, -11.533], [-0.826, 6.742, -11.526], [-8.175, 6.085, -11.449], [-2.122, 6.12, -10.076], [-10.002, 9.945, -10.072], [-5.74, 9.977, -10.01], [-6.038, 6.032, -9.807], [-2.027, 2.005, -9.648], [-9.973, 7.995, -8.545], [-1.991, 4.103, -8.5], [1.995, 3.927, -8.491], [-5.985, 8.042, -8.495], [-6.048, 3.99, -8.479], [-11.984, 7.996, -7.113], [-4.0, 4.007, -7.086], [0.002, 4.003, -7.046], [-8.028, 8.044, -7.078], [-4.013, 8.008, -7.023], [0.0, 1.981, -5.681], [-8.012, 6.03, -5.671], [-8.007, 10.028, -5.667], [0.003, 6.019, -5.669], [-4.012, 5.996, -5.658], [-6.011, 10.018, -4.25], [-2.004, 6.011, -4.25], [-6.011, 6.011, -4.25], [2.004, 2.004, -4.25], [-2.004, 2.004, -4.25], [-10.018, 8.014, -2.834], [-2.004, 8.014, -2.834], [-6.011, 8.014, -2.834], [2.004, 4.007, -2.834], [-2.004, 4.007, -2.834], [-4.007, 8.014, -1.417], [0.0, 4.007, -1.417], [-4.007, 4.007, -1.417], [-8.014, 8.014, -1.417], [0.0, 0.0, -1.417], [-8.014, 6.011, 0.0], [0.0, 6.011, 0.0], [-4.007, 6.011, 0.0], [-8.014, 10.018, 0.0], [0.0, 2.004, 0.0], [-2.004, 6.011, 1.417], [2.004, 2.004, 1.417], [-2.004, 2.004, 1.417], [-6.011, 6.011, 1.417], [-6.011, 10.018, 1.417], [-2.004, 8.014, 2.834], [2.004, 4.007, 2.834], [-2.004, 4.007, 2.834], [-6.011, 8.014, 2.834], [-10.018, 8.014, 2.834], [0.0, 4.007, 4.25], [-8.014, 8.014, 4.25], [0.0, 0.0, 4.25], [-4.007, 4.007, 4.25], [-4.007, 8.014, 4.25], [-0.025, 6.02, 5.669], [-8.008, 10.012, 5.622], [-0.014, 2.01, 5.656], [-4.021, 6.008, 5.676], [-8.004, 6.011, 5.655], [-10.005, 9.983, 7.017], [-6.012, 10.007, 7.03], [-2.038, 2.033, 7.077], [-2.034, 6.121, 7.127], [-6.022, 5.928, 7.131], [2.132, 3.973, 8.392], [-6.05, 8.037, 8.451], [-1.906, 4.047, 8.483], [-10.029, 7.999, 8.455], [-5.953, 4.016, 8.609], [0.162, 3.845, 9.775], [-4.009, 8.126, 9.831], [-8.037, 8.034, 9.846], [-11.996, 8.007, 9.919], [-3.254, 4.269, 10.488], [0.36, 5.91, 11.038], [-4.637, 6.191, 11.222], [-8.208, 6.098, 11.371], [-8.122, 9.989, 11.332], [0.204, 1.962, 11.368], [-2.16, 4.34, 12.182], [-1.848, 2.426, 12.595], [-6.176, 10.121, 12.687], [-0.608, 5.15, 13.009], [-9.946, 9.889, 12.986], [-6.448, 6.275, 13.035], [-3.352, 5.652, 13.09], [-6.078, 7.784, 14.465], [-5.41, 5.201, 14.515], [-8.757, 8.543, 14.489], [2.605, 3.143, 14.481], [-8.018, 5.841, 14.523], [-2.049, 1.89, 14.507], [0.7, 1.206, 14.498], [-0.071, 3.896, 14.53], [-6.686, 10.517, 14.495], [-3.385, 7.106, 14.568], [-0.753, 6.47, 14.579], [-2.756, 4.549, 14.659], [-0.9, 0.727, 15.462], [-7.619, 7.393, 15.501], [-8.268, 10.063, 15.488], [-4.948, 6.717, 15.548], [-6.945, 4.706, 15.538], [1.09, 2.738, 15.518], [-10.258, 8.074, 15.505], [-5.584, 9.381, 15.502], [-4.288, 4.05, 15.574], [-1.59, 3.401, 15.56], [0.421, 5.403, 15.566], [-2.271, 6.054, 15.635], [-6.506, 6.265, 16.513], [-7.81, 11.618, 16.471], [-0.455, 2.252, 16.491], [-7.139, 8.942, 16.48], [1.58, 4.281, 16.496], [-4.482, 8.262, 16.512], [-9.153, 6.917, 16.491], [-9.805, 9.618, 16.492], [-3.139, 2.938, 16.544], [-1.815, 7.611, 16.554], [-3.845, 5.594, 16.567], [-1.107, 4.924, 16.568], [-3.142, 2.936, 18.537], [-0.464, 2.26, 18.501], [-1.125, 4.929, 18.548], [1.552, 4.273, 18.503], [-7.815, 11.619, 18.482], [-9.157, 6.932, 18.494], [-6.496, 6.271, 18.514], [-9.813, 9.614, 18.492], [-7.149, 8.944, 18.489], [-4.484, 8.272, 18.515], [-1.812, 7.608, 18.543], [-3.826, 5.599, 18.549], [-3.144, 2.934, 20.54], [-0.472, 2.267, 20.515], [-1.141, 4.936, 20.548], [1.531, 4.269, 20.517], [-7.819, 11.616, 20.501], [-9.158, 6.943, 20.508], [-6.487, 6.275, 20.525], [-9.822, 9.612, 20.506], [-7.153, 8.944, 20.507], [-4.484, 8.276, 20.525], [-1.812, 7.608, 20.545], [-3.813, 5.606, 20.549], [-2.685, 4.477, 21.524], [-0.01, 3.807, 21.511], [-0.682, 6.482, 21.522], [-2.014, 1.804, 21.508], [0.656, 1.137, 21.494], [-8.698, 8.486, 21.495], [-6.03, 7.821, 21.506], [2.66, 3.14, 21.496], [-6.695, 10.49, 21.493], [-8.034, 5.818, 21.503], [-5.362, 5.15, 21.519], [-3.359, 7.153, 21.52], [-2.229, 6.026, 22.5], [0.45, 5.351, 22.496], [-4.235, 4.021, 22.497], [-1.554, 3.345, 22.498], [1.119, 2.677, 22.488], [-8.237, 10.03, 22.483], [-5.572, 9.368, 22.488], [-0.885, 0.674, 22.484], [-10.242, 8.025, 22.478], [-7.576, 7.362, 22.488], [-4.907, 6.698, 22.502], [-6.911, 4.695, 22.491], [0.436, 5.356, 24.506], [-0.903, 0.682, 24.499], [-1.552, 3.349, 24.511], [1.112, 2.684, 24.508], [-8.24, 10.028, 24.504], [-5.58, 9.362, 24.506], [-6.919, 4.701, 24.498], [-10.25, 8.037, 24.493], [-7.568, 7.369, 24.506], [-4.894, 6.689, 24.521], [-2.232, 6.017, 24.507], [-4.229, 4.03, 24.503]]}}], "notes_on_the_results": {"notes": ["at hole barriers under 0.21 eV the Fermi level is inside r²SCAN's own valence band, whose holes may hold the barrier up", "a negative interface energy may mean that the two crystals gain by reacting, or may come from where a free chemical potential was put in its range. The barrier is that of the arrangements found, and another search could give a different one", "the search could add or remove atoms at the chemical potentials given, as if from a reservoir, and the interface energy includes what that gained; had the two crystals been their only source, with pure elements left over, the same cells would give 0.93 J/m², or less if those elements reacted in turn", "the calculated gap is 0.2 to 0.4 eV narrower than the measured one"]}, "run_times": ["structure search with the learned potential PET-MAD, 3 runs (219 to 258 atoms): 1,027 to 1,283 s each on 16 vCPUs (AMD EPYC).", "r²SCAN relaxation in our DFT code (219 atoms): 687 s on 16 vCPUs (Intel Xeon).", "r²SCAN single point in our DFT code (219 atoms): 959 s on 60 vCPUs (Intel Xeon)."]}